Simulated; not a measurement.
{"formula": "Ni2AuAl", "space_group": "P4/mmm", "property": "optical response and colour of a metal", "method": {"name": "r²SCAN", "program": "dft", "known_error": "In our tests on 21 metals, its reflectance near 633 nm missed the measured one by 4 percentage points in the median, but by 19 to 28 in copper, TiN and AuAl₂, and in an earlier test by 38 in VN."}, "notes": ["The spectrum is that of independent particles, without local fields or spin–orbit coupling. The free electrons' damping isn't calculated, but taken as 0.1 eV. The transitions between bands are smeared by 0.1 eV, and their lifetimes, which would smooth peaks and dips, are left out.", "A reflectance is a flat surface's at normal incidence, and the colour is that of its mirror reflection in daylight. They and ε are means over polarisations. The film is free-standing and has that mean ε, and the sunlight is AM1.5G. The sphere is far smaller than the wavelength, and a value for a range is a mean over photon energy.", "r²SCAN puts the filled d bands of Au too high, so any transitions from them begin too low, in a true metal by some tenths of an eV.", "The lowest plasmon is taken as the first energy at which ε₁ rises through zero with an ε₂ under 2, or under 5 if that zero is sharp. The strongest peak of energy loss can lie far higher. Over 8 eV ε₁ often grazes zero, so the plasmon can be many eV wide, and another zero could have counted. Its energy hasn't been tested against measurement."], "structure": {"cell": {"a": 2.873, "c": 6.202}, "sites": [["Ni", "2g", 0, 0, 0.2813], ["Au", "1c", 0.5, 0.5, 0], ["Al", "1d", 0.5, 0.5, 0.5]], "relaxed_in": "r²SCAN", "starting_structure": "a calculated one from the Alexandria database"}, "values": {"unscreened_plasma_energy_of_free_electrons_eV": 5.45, "polarisation_of_plasmon_and_onset": "none, as they are those of the mean ε", "lowest_plasmon_eV": 13.23, "interband_onset_eV": null, "reflectance_percent": {"450 nm": 52, "550 nm": 58, "633 nm": 63, "650 nm": 64}, "permittivity_at_633_nm": {"ε1": -8.9, "ε2": 15}, "interband_ε2": {"0.5 eV": 72, "0.75 eV": 52, "1 eV": 38, "1.25 eV": 29, "1.5 eV": 21, "2 eV": 14, "3 eV": 7.1, "5 eV": 6.4}, "plasmonic_quality_−ε1/ε2_at_633_nm": 0.6, "colour_CIELAB": {"L*": 81, "a*": 1, "b*": 7, "C*": 7}, "sunlight_absorbed_by_an_opaque_piece_percent": 35, "daylight_through_a_10_nm_film_percent": 32, "width_of_hyperbolic_range_eV": 0.0, "absorption_of_a_small_sphere_in_water_um2_per_um3": {"400 to 700 nm": 24, "700 to 1350 nm": 4.9}, "mean_interband_ε2_from_800_to_2500_nm": 41}, "ground_state": {"method": "r²SCAN", "program": "dft", "energy_above_hull_meV_per_atom": 71, "magnetic_order": "none"}, "notes_on_the_results": {"notes": ["The free electrons' plasma energy is 5.45 eV (5.5 across c and 5.4 along c). The mean ε₁ first rises through zero at 3.24 eV, but with an ε₂ of 6.7 that is too damped to count as a plasmon. The lowest zero that is sharp, or has little loss, is the plasmon at 13.23 eV.", "Up to 8 eV, the mean ε₂ of the transitions between bands has local peaks of 73 at 0.5 eV, 8.5 at 3.6 eV and 8.4 at 6.1 eV. It is already over 1 at 0.3 eV, the lowest energy that is looked at, so no onset is given. A clear window, in which it stays under 1 just above the plasmon, is looked for only where the plasmon lies under 5 eV.", "At 633 nm, by axis, ε is −11 + 15i across c and −4.2 + 14i along c. Depending on the polarisation, it reflects 67% across c and 55% along c, a contrast of 12 points.", "The absorption of a small sphere of it in water has no strong, clear peak between 0.5 and 5 eV, but rises to 53 μm² per μm³ by 5 eV. The sphere's plasmon needs ε₁ near −3.5 and a small ε₂.", "From 2.71 eV to 3.54 eV, ε₁ is negative for one polarisation and positive for another, and that is the widest of several such stretches. But to count as hyperbolic it has to be larger in size than ε₂ in both, and no such range is 0.05 eV wide. Within that stretch it comes nearest at 3.18 eV, where ε is −2.2 + 6.0i across c and 3.0 + 8.0i along c.", "The remaining notes are on the crystal's structure and ground state.", "The crystal's relaxation began in space group Pmmm with 4 atoms in the primitive cell, and ended within 0.03 Å of the higher symmetry of space group P4/mmm."]}, "run_times": {"this_property": ["r²SCAN single point with independent-particle optics (4 atoms, 1,152 k-points, 58 bands, k·p interpolation between the k-points): 82 s on 4 vCPUs (Intel Xeon)."]}}